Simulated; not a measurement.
{"formula": "Pd7ZnP2Te2", "space_group": "I4/mmm", "property": "optical response and colour of a metal", "method": {"name": "r²SCAN", "program": "dft", "known_error": "In our tests on 21 metals, its reflectance near 633 nm missed the measured one by 4 percentage points in the median, but by 19 to 28 in copper, TiN and AuAl₂, and in an earlier test by 38 in VN."}, "notes": ["The spectrum is that of independent particles, without local fields or spin–orbit coupling. The free electrons' damping isn't calculated, but taken as 0.1 eV. The transitions between bands are smeared by 0.1 eV, and their lifetimes, which would smooth peaks and dips, are left out.", "A reflectance is a flat surface's at normal incidence, and the colour is that of its mirror reflection in daylight. They and ε are means over polarisations. The film is free-standing and has that mean ε, and the sunlight is AM1.5G. The sphere is far smaller than the wavelength, and a value for a range is a mean over photon energy.", "The lowest plasmon is taken as the first energy at which ε₁ rises through zero with an ε₂ under 2, or under 5 if that zero is sharp. The strongest peak of energy loss can lie far higher. Over 8 eV ε₁ often grazes zero, so the plasmon can be many eV wide, and another zero could have counted. Its energy hasn't been tested against measurement."], "structure": {"cell": {"a": 3.917, "c": 28.248}, "sites": [["Pd", "2a", 0, 0, 0], ["Pd", "4e", 0, 0, 0.1967], ["Pd", "8g", 0, 0.5, 0.0703], ["Zn", "2b", 0, 0, 0.5], ["P", "4e", 0, 0, 0.1149], ["Te", "4e", 0, 0, 0.2933]], "relaxed_in": "r²SCAN", "starting_structure": "a calculated one from the Alexandria database"}, "values": {"unscreened_plasma_energy_of_free_electrons_eV": 4.56, "least_unscreened_plasma_energy_over_polarisations_eV": 2.75, "polarisation_of_plasmon_and_onset": "across c", "lowest_plasmon_eV": 16.25, "interband_onset_eV": null, "reflectance_percent": {"450 nm": 63, "550 nm": 69, "633 nm": 69, "650 nm": 69}, "permittivity_at_633_nm": {"ε1": -13, "ε2": 25}, "interband_ε2": {"0.5 eV": 59, "0.75 eV": 37, "1 eV": 41, "1.25 eV": 38, "1.5 eV": 30, "2 eV": 23, "3 eV": 9.3, "5 eV": 4.0}, "plasmonic_quality_−ε1/ε2_at_633_nm": 0.54, "colour_CIELAB": {"L*": 86, "a*": -1, "b*": 5, "C*": 5}, "sunlight_absorbed_by_an_opaque_piece_percent": 32, "daylight_through_a_10_nm_film_percent": 22, "width_of_hyperbolic_range_eV": 0.0, "absorption_of_a_small_sphere_in_water_um2_per_um3": {"400 to 700 nm": 17, "700 to 1350 nm": 3.5}, "mean_interband_ε2_from_800_to_2500_nm": 40}, "ground_state": {"method": "r²SCAN", "program": "dft", "energy_above_hull_meV_per_atom": 79, "magnetic_order": "none"}, "notes_on_the_results": {"notes": ["The free electrons' plasma energy is 4.56 eV (5.2 across c and 2.7 along c). The plasmon is given for light polarised across c, where the crystal conducts best. That polarisation's ε₁ first rises through zero at 6.04 eV, but with an ε₂ of 3.2 that is too damped to count as a plasmon. With such a loss a zero counts only if its width is under a fifth of its energy, and this one's width is 3.16 eV. The lowest zero that is sharp, or has little loss, is the plasmon at 16.25 eV.", "Up to 8 eV, the mean ε₂ of the transitions between bands has a local peak of 4.3 at 6.9 eV. For light polarised across c, the ε₂ of the transitions between bands is already over 1 at 0.3 eV, the lowest energy that is looked at, so no onset is given. A clear window, in which it stays under 1 just above the plasmon, is looked for only where the plasmon lies under 5 eV.", "At 633 nm, depending on the polarisation, it reflects 72% across c and 65% along c, a contrast of 7 points.", "Between 0.5 and 5 eV, a small sphere of it in water absorbs with its most prominent peak at 4.96 eV, where its cross-section for each volume is 110 μm² per μm³ and ε is −2.1 + 3.8i for the polarisation that absorbs most. The sphere's plasmon needs ε₁ near −3.5 and a small ε₂.", "From 0.56 eV to 1.81 eV, ε₁ is negative for one polarisation and positive for another, and that is the widest of several such stretches. But to count as hyperbolic it has to be larger in size than ε₂ in both, and no such range is 0.05 eV wide. Within that stretch it comes nearest at 0.90 eV, where ε is −21 + 41i across c and 14 + 28i along c."]}, "run_times": {"this_property": ["r²SCAN single point with independent-particle optics (12 atoms, 256 k-points, 128-point k-mesh for the optics, 192 bands, k·p interpolation between the k-points): 3.8 min on 4 vCPUs (Intel Xeon)."]}}